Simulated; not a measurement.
{"formula": "RaTlBi", "space_group": "P3m1", "property": "refractive index and optical absorption", "method": {"name": "r²SCAN+rVV10 by independent particles, moved to HSE06's gap, without excitons, local fields, phonons or spin–orbit coupling", "program": "dft", "known_error": "In our test on PbTe, whose gap spin–orbit coupling nearly closes, this method falsely made it a solar cell of 28% efficiency."}, "notes": ["The onsets share the error of HSE06's gap. In our tests on 56 compounds of Tl, Pb or Bi, HSE06 without spin–orbit coupling missed the measured gap by 0.5 eV on average, and was usually too wide.", "Coordinates of k are in the reciprocal axes of the conventional cell.", "The remaining notes are on the crystal's structure and ground state.", "Nearly all the compounds of Ra from which the hull is built are copies of like elements' compounds, so a missing competing phase is likelier than usual.", "The ground state's two gaps alone don't show whether spin–orbit coupling has inverted the bands.", "Without spin–orbit coupling, the gap in r²SCAN+rVV10 of a compound of Pb, Bi or Po can be far wider than the real one, as it is in PbTe and Bi₂Te₃.", "With spin–orbit coupling a gap in r²SCAN+rVV10 is usually too narrow, unless the bands are inverted, so it needn't be nearer the real one than the gap without."], "caution": "Some of these results are doubtful; see the notes after them.", "structure": {"cell": {"a": 5.065, "c": 5.377}, "sites": [["Ra", "1a", 0, 0, 0], ["Tl", "1b", "1/3", "2/3", 0.3718], ["Bi", "1c", "2/3", "1/3", 0.602]], "relaxed_in": "r²SCAN+rVV10", "starting_structure": "a guess, made by putting other elements into another crystal's structure, with its cell estimated from like compounds, by learned potentials and a fit to DFT's volumes"}, "values": {"refractive_index_at_long_wavelengths": 4.39, "electronic_permittivity": 19.3, "refractive_index_at_589_nm": 4.32, "refractive_index_at_589_nm_by_polarisation": {"across c": 4.43, "along c": 4.12}, "birefringence_at_long_wavelengths": 0.878, "birefringence_at_589_nm": 0.316, "abbe_number": null, "onset_of_direct_absorption_at_1_per_μm_eV": 1.0, "onset_above_band_gap_eV": 0.12, "onset_of_direct_absorption_at_10_per_μm_eV": 1.02, "direct_absorption_at_589_nm_per_μm": 44, "efficiency_of_an_ideal_solar_cell_0.5_μm_thick_by_direct_absorption_percent": 26.1}, "ground_state": {"method": "r²SCAN+rVV10", "program": "dft", "energy_above_hull_meV_per_atom": 0, "magnetic_order": "none"}, "notes_on_the_results": {"notes": ["Spin–orbit coupling takes much of HSE06's gap, so this spectrum, which lacks it, may be far from the real one.", "Every transition is moved up by 0.08 eV, which makes the least direct gap 1.00 eV, as in HSE06. The band gap in HSE06 is 0.87 eV, and without phonons nothing is absorbed between the two.", "The transition across r²SCAN+rVV10's least direct gap, at a point near k = (0.22, 0.01, 0.2), is allowed: its Kane energy 2|p|²/m is 1.65 eV, as a mean over polarisations (1.5 across c and 2.0 along c).", "Up to 8 eV, the mean ε₂, smoothed by 0.1 eV, has peaks of 22 at 1.2 eV and 20 at 2.7 eV.", "Light of 589 nm lies above the direct gap, so the index there is the real part of a complex one, which we haven't tested and which can change fast with the wavelength. The mean index doesn't rise from 656 nm to 486, where it is 4.07 and 3.84, so it has no Abbe number.", "Sunlight (AM1.5G) offers 52.1 mA/cm² above the band gap of 0.87 eV, of which a film 500 nm thick on a mirror, with no reflection at its front, absorbs 48.4 by direct transitions. With only the radiative loss of a perfect absorber with that gap, a film's efficiency would be 26.1%.", "Spin–orbit coupling, which is left out, narrows the least direct gap by 0.72 eV, and may move the onsets by as much. A solar cell's efficiency could be far from this one.", "Spin–orbit coupling may invert these bands, which would make this spectrum's edge false."]}, "run_times": {"this_property": ["HSE06 single point with band energies (3 atoms, 135 k-points, bands at 6 k-points): 22 s on 16 vCPUs (Intel Xeon).", "r²SCAN+rVV10 single point with independent-particle optics, 2 runs (3 atoms, 336 k-points): 24 s (1 k-point for the optics, 12 empty bands) and 11 min (26 empty bands, k·p interpolation between the k-points) on 4 vCPUs (Intel Xeon).", "Together these used 50 vCPU-minutes."]}}